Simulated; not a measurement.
{"subject": "Segregation of Nb in place of Al to the Σ3 (111)[1-10] symmetric tilt boundary of RhAl (CsCl type)", "series": ["Guests in place of Al at the Σ3 (111)[1-10] symmetric tilt boundary of RhAl (CsCl type), in which the guest changes", "Nb in place of Al at the grain boundaries of RhAl (CsCl type), in which the boundary changes"], "method": "Plane-wave PAW r²SCAN, at a cutoff of 450 eV, with no spin–orbit coupling, zero-point energy or entropy. The periodic cell has 112 sites and one guest for every 0.61 nm² of the boundary, 8.4 Å from its images. Its size is fixed, and its second boundary, whose atoms are held, is 12.4 Å away. The learned potential PET-MAD proposed forms at the boundary from 24 starts. r²SCAN relaxed 2 of those forms, mostly the likeliest to be lowest. The perfect crystal, in a cell of 128 sites, was searched likewise. Throughout, the perfect crystal included, the guest replaces one Al atom. It may prefer another sort of site, which isn't compared here. A guest beside a vacancy wasn't tried, and a large one may lie lower there. Relaxations ran to 0.015 eV/Å, looser than the program's default, on 6 k-points with a Gaussian smearing of 0.25 eV. Each energy is a single point on 39 k-points, at a smearing of 0.15 eV, with a search for lower electronic states, extrapolated to no smearing. In those the program solves a few k-points and interpolates to the rest, which isn't its default, and the search's trials take a coarser mesh. The other cells' meshes are about as dense. The other methods are such single points on r²SCAN's lowest structures, scaled to their own volume of RhAl: PBEsol (360 eV, lengths × 0.9977) and RPBE (360 eV, lengths × 1.0142). Neighbours are an element's atoms up to 1.25 times as far as its nearest. A Bader charge is left out where the program warned that the basins are ill-defined. A segregation energy is a form's energy less that of the guest's lowest form in the perfect crystal, so a negative one means that the boundary binds it. Whether the guest would dissolve or precipitate isn't tested.", "known_errors": "In our tests on 6 cases in conducting compounds, twice the area moved the lowest segregation energy by 0.03 eV on average (3% of the mean size, and at most 0.05 eV), and the change in the work of separation by 0.02 eV on average (2% of the mean size, and at most 0.03 eV). Harder searches on other potentials found a form over 0.05 eV lower, in the bulk or at the boundary, in 1 of 20 random cases, and on the faces in 1 of 20. The wider cells were of NiAl, RuAl and TiN, the searches were in those, ZrN and TaN, and neither had a silicide or an antisite.", "lab_check": "Too few measurements could be compared to pass or fail our segregation energies in conducting compounds. Against the only one, a loosely measured free energy in NiAl, r²SCAN bound the guest too strongly, by 438% of the measured size.", "clean_boundary": {"method": "r²SCAN", "crystal": "CsCl type", "sigma": 3, "disorientation_deg": 60.0, "energy_J_m2": 1.667, "excess_volume_A": 0.4, "work_of_separation_J_m2": 3.26, "roomiest_hole_radius_A": 2.08, "roomiest_hole_radius_in_the_bulk_A": 1.67, "repeat_in_coincidence_cells": 1, "found_by": "A search of 989 trials on interatomic potentials, ranked by the learned PET-MAD, varied the grains' slide, the boundary's number of atoms and its repeat, at the crystal's composition. r²SCAN relaxed the lowest candidates, and this is the lowest of those that ended soundly, or the simplest that ties with it."}, "in_the_perfect_crystal": [{"form": "in place of Al", "r²SCAN": {"site_without_the_guest": {"neighbours": "8 Rh at a mean 2.58 Å and 6 Al at a mean 2.98 Å", "Voronoi_volume_A3": 13.2}, "guest_to_neighbours_A": {"Rh": [2.61, 2.61, 2.61, 2.61, 2.61, 2.61, 2.61, 2.61], "Al": [3.01, 3.01, 3.01, 3.01, 3.01, 3.01]}, "guest_Voronoi_volume_A3": 13.7, "largest_move_of_the_host_A": 0.03, "guest_Bader_charge_e": 1.45}}], "at_the_boundary": [{"form": "in place of Al, 2.7 Å from the plane (the tightest site)", "such_places_per_nm2": 13.02, "r²SCAN": {"site_without_the_guest": {"neighbours": "8 Rh at a mean 2.61 Å and 6 Al at a mean 2.93 Å", "Voronoi_volume_A3": 13.3}, "guest_to_neighbours_A": {"Rh": [2.56, 2.56, 2.56, 2.65, 2.65, 2.65, 2.69, 2.7], "Al": [2.9, 2.9, 2.9, 3.06, 3.06, 3.06]}, "guest_Voronoi_volume_A3": 13.8, "largest_move_of_the_host_A": 0.08, "segregation_energy_eV": -0.42}}, {"form": "in place of Al, 1.2 Å from the plane (the roomiest site)", "such_places_per_nm2": 13.02, "r²SCAN": {"site_without_the_guest": {"neighbours": "4 Al at a mean 2.75 Å and 7 Rh at a mean 2.60 Å", "Voronoi_volume_A3": 13.6}, "guest_to_neighbours_A": {"Al": [2.49, 2.96, 2.96, 2.96], "Rh": [2.59, 2.59, 2.59, 2.59, 2.7, 2.7, 2.7]}, "guest_Voronoi_volume_A3": 14.5, "largest_move_of_the_host_A": 0.17, "segregation_energy_eV": -0.12}}], "lowest_form": {"segregation_energy_eV": {"r²SCAN": -0.42, "PBEsol": -0.39, "RPBE": -0.38}, "agreement": "The methods agree on the sign. In r²SCAN, PBEsol and RPBE the boundary binds the guest. They span 0.04 eV, or 10% of the largest."}, "cohesion": {"method": "The cell is parted at a weak cut, though not the weakest, by 13 Å of vacuum, with a dipole correction, and relaxed. The change in the work of separation is the guest's energy on the faces less that in its lowest form at the boundary (Rice and Wang's measure), so a positive one strengthens it and a negative one embrittles it. This is ideal brittle parting, with no plasticity, and it matters only as far as the guest gathers there. r²SCAN relaxed 3 of the potential's forms on the faces.", "lab_check": "Too few measurements could be compared to pass or fail our changes to cohesion in conducting compounds. r²SCAN had the right sign for 0 of 2 guests that mechanical tests find to strengthen NiAl's boundaries, or for 2 of 2 with the guest left where the cut finds it. No other compound was checked.", "doubts": ["Some of these results are doubtful; see the notes after them."], "with_the_guest_in_its_lowest_form_on_or_just_under_either_face": {"form": "in place of Al, 1.3 Å beneath the outermost plane of a face that ends in Al", "r²SCAN": {"site_without_the_guest": {"neighbours": "7 Rh at a mean 2.61 Å and 6 Al at a mean 2.96 Å", "Voronoi_volume_A3": 14.9}, "guest_to_neighbours_A": {"Rh": [2.53, 2.53, 2.53, 2.73, 2.73, 2.73, 2.87], "Al": [2.87, 2.87, 2.87, 3.15, 3.15, 3.15]}, "guest_Voronoi_volume_A3": 16.2, "largest_move_of_the_host_A": 0.11, "guest_Bader_charge_e": 1.33, "change_in_work_function_eV": -0.16, "segregation_energy_eV": -1.57}, "change_in_work_of_separation_eV_per_guest": {"r²SCAN": -1.16, "PBEsol": -1.04, "RPBE": -0.93}, "at_this_coverage": {"r²SCAN": {"J_m2": -0.3, "percent_of_the_clean_work": -9.3}}, "agreement": "The methods agree on the sign. In r²SCAN, PBEsol and RPBE it lowers the work of this parting, which may not be the easiest. They span 0.23 eV, or 20% of the largest."}, "with_the_guest_left_where_that_cut_finds_it": "the same form", "notes_on_the_results": {"doubts": ["So its faces are metastable, and the value of a guest that disturbs them is unsure by up to about 0.3 eV."]}}, "structure": {"about": "The lowest form at the boundary, relaxed in r²SCAN, in Å, from the guest outwards. The boundary is normal to z.", "cell": [[8.425, 0.0, 0.0], [4.212, 7.296, 0.0], [0.0, 0.0, 24.867]], "atoms": "Nb 0.00 0.00 0.00; Rh 0.00 2.46 0.74; Rh 2.13 -1.23 0.74; Rh -2.13 -1.23 0.74; Rh -2.12 1.23 -1.02; Rh 2.12 1.23 -1.02; Rh 0.00 -2.45 -1.02; Rh 0.00 0.00 2.69; Rh 0.00 0.00 -2.70; Al 0.00 -2.50 1.47; Al 2.16 1.25 1.47; Al -2.16 1.25 1.47; Al -2.12 -1.22 -1.84; Al 2.12 -1.22 -1.84; Al 0.00 2.45 -1.84; Al -4.21 -0.01 -0.05; Al -2.11 -3.65 -0.05; Al 0.00 -2.43 -3.56; Al -2.10 1.22 -3.57; Al 2.10 1.22 -3.57; Al 2.11 1.21 3.92; Al -2.11 1.21 3.92; Al 0.00 -2.43 3.92; Rh 4.21 2.43 0.68; Rh -4.21 -2.43 -1.01; Rh -2.10 -3.65 2.68; Rh 2.10 -3.65 2.68; Rh 4.21 0.00 2.68; Rh -2.11 -3.65 -2.71; Rh 2.11 -3.65 -2.71; Rh 4.21 0.00 -2.71; Rh -2.11 -1.21 -4.42; Rh 2.11 -1.21 -4.42; Rh 0.00 2.43 -4.42; Al -4.21 -2.43 1.47; Al 4.21 2.43 -1.86; Rh 0.00 2.42 4.62; Rh 2.10 -1.22 4.62; Rh -2.10 -1.22 4.62; Al 0.00 0.00 -5.31; Al 0.00 0.00 5.42; Al -4.21 -2.43 -3.56; Al -4.21 -2.44 3.91; Rh 0.00 -2.43 -6.10; Rh -2.11 1.22 -6.10; Rh 2.11 1.22 -6.10; Rh 4.21 2.43 -4.42; Rh 4.21 2.43 4.63; Al -2.11 -3.64 -5.30; Al 2.11 -3.65 -5.30; Al 4.21 0.00 -5.30; Rh 2.11 1.21 6.36; Rh -2.11 1.21 6.36; Rh 0.00 -2.44 6.36; Al 2.10 3.65 5.39; Al -2.11 3.65 5.39; Al -4.21 0.00 5.39; Al -6.31 -3.65 -0.06; Al -2.11 -1.21 -7.07; Al 2.11 -1.21 -7.07; Al 0.00 2.44 -7.07; Al 0.00 2.43 7.16; Al 2.11 -1.22 7.16; Al -2.11 -1.22 7.16; Rh -4.21 -2.43 -6.10; Rh 0.00 0.00 -7.84; Rh -4.21 -2.43 6.36; Rh 0.00 0.00 8.04; Al 4.21 2.44 -7.07; Al 4.21 2.43 7.16; Al 0.00 -2.43 -8.55; Al 2.11 1.22 -8.55; Al -2.11 1.22 -8.55; Rh 2.11 -3.64 -7.84; Rh -2.11 -3.64 -7.84; Rh 4.21 0.00 -7.84; Rh 2.11 3.65 8.04; Rh -2.11 3.65 8.04; Rh -4.21 0.00 8.04; Al 2.11 1.22 8.90; Al -2.11 1.22 8.90; Al 0.00 -2.43 8.90; Al -4.21 -2.43 -8.55; Rh -2.11 -1.21 9.75; Rh 2.11 -1.21 9.75; Rh 0.00 2.43 9.75; Rh 2.11 -1.21 -9.77; Rh -2.11 -1.21 -9.77; Rh 0.00 2.44 -9.77; Al -4.21 -2.43 8.89; Al 0.00 0.00 10.63; Rh 4.21 2.43 9.75; Rh 4.21 2.44 -9.77; Al 0.00 -2.43 -10.99; Al 2.11 1.22 -10.99; Al -2.11 1.22 -10.99; Al 2.11 -3.65 10.63; Al -2.11 -3.65 10.63; Al 4.21 0.00 10.63; Rh 0.00 -2.43 11.43; Rh -2.11 1.22 11.43; Rh 2.11 1.22 11.43; Rh 0.00 0.00 -11.70; Al -4.21 -2.43 -10.99; Rh -4.21 -2.43 11.43; Rh 2.11 -3.64 -11.70; Rh -2.11 -3.64 -11.70; Rh 4.21 0.00 -11.70; Al -2.11 -1.21 12.39; Al 2.11 -1.21 12.39; Al 0.00 2.44 12.39; Al 4.21 2.44 12.39"}, "run_times": ["relaxations with the learned potential PET-MAD, which propose the guest's sites, 3 runs (112 to 128 atoms): 54 to 116 s each on 16 vCPUs (AMD EPYC, Intel Xeon).", "r²SCAN relaxation, 11 runs (112 to 128 atoms): 104 to 278 s each on 8 vCPUs (AMD EPYC, Intel Xeon).", "r²SCAN single point, with a search for lower electronic states, in the DFT code (128 atoms): 32 s on one H100.", "r²SCAN single point, with a search for lower electronic states, in the DFT code, 2 runs (112 to 128 atoms): 671 to 796 s each on 16 vCPUs (Intel Xeon).", "PBEsol stresses of the perfect crystal, for its lattice, in the DFT code (2 atoms): 10 s on 16 vCPUs (AMD EPYC).", "PBEsol single point, with a search for lower electronic states, in the DFT code (128 atoms): 59 s on 16 vCPUs (AMD EPYC).", "PBEsol single point, with a search for lower electronic states, in the DFT code (128 atoms): 21 s on one H100.", "RPBE stresses of the perfect crystal, for its lattice, in the DFT code (2 atoms): 8 s on 16 vCPUs (AMD EPYC).", "RPBE single point, with a search for lower electronic states, in the DFT code (128 atoms): 215 s on 16 vCPUs (Intel Xeon).", "RPBE single point, with a search for lower electronic states, in the DFT code (128 atoms): 17 s on one H200.", "r²SCAN single point, with a search for lower electronic states, in the DFT code, 3 runs (112 atoms): 602 to 1,181 s each on 8 vCPUs (AMD EPYC, Intel Xeon).", "PBEsol single point, with a search for lower electronic states, in the DFT code, 4 runs (112 atoms): 239 to 655 s each on 8 vCPUs (AMD EPYC, Intel Xeon, Intel Xeon Platinum 8488C).", "RPBE single point, with a search for lower electronic states, in the DFT code, 4 runs (112 atoms): 403 to 591 s each on 8 vCPUs (AMD EPYC, AMD EPYC 9755, Intel Xeon).", "r²SCAN single point, with a search for lower electronic states, in the DFT code (112 atoms): 47 s on one H200."]}